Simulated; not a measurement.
{"formula": "Pt9In2Bi", "space_group": "P4/mmm", "property": "plasma frequency and Fermi velocity", "method": {"name": "r²SCAN", "program": "The DFT code and BoltzTraP2 26.3.1", "known_error": "In our tests on 28 metals, its plasma frequencies missed the measured ones by 13% in the median and were mostly too high, most of all in the magnets Fe and FeSn, at 1.7 and 2.6 times the measured."}, "notes": ["BoltzTraP2 interpolated the bands from 270 irreducible k-points. The sums over the Fermi surface are at 300 K, without spin–orbit coupling. The plasma frequency is Drude's, unscreened. All electrons are taken to have one mean free path λ, which isn't calculated. Correlations that make electrons heavier are left out."], "structure": {"cell": {"a": 4.048, "c": 12.173}, "sites": [["Pt", "1a", 0, 0, 0], ["Pt", "2e", 0, 0.5, 0.5], ["Pt", "2g", 0, 0, 0.3361], ["Pt", "4i", 0, 0.5, 0.1746], ["In", "2h", 0.5, 0.5, 0.3395], ["Bi", "1c", 0.5, 0.5, 0]], "relaxed_in": "r²SCAN", "starting_structure": "a calculated one from the Alexandria database"}, "values": {"plasma_frequency_eV": 2.4, "rms_fermi_velocity_1e5_m_per_s": 2.78, "resistivity_times_mean_free_path_1e-16_ohm_m2": 25.2, "lowest_plasma_frequency_eV": 2.18, "highest_plasma_frequency_eV": 2.5, "resistivity_times_mean_free_path_along_best_axis_1e-16_ohm_m2": 23.8, "resistivity_times_mean_free_path_along_worst_axis_1e-16_ohm_m2": 28.4}, "ground_state": {"method": "r²SCAN", "program": "dft", "energy_above_hull_meV_per_atom": 20, "magnetic_order": "none"}, "notes_on_the_results": {"notes": ["The plasma frequency is 2.50 eV in the ab plane and 2.18 along c, with a root mean square of 2.40. On their own k-mesh, these sums have 0.47 states per eV and atom at the Fermi level.", "The resistivity times λ is 23.8 × 10⁻¹⁶ Ω m² in the ab plane and 28.4 along c, with a harmonic mean of 25.2."]}, "run_times": {"this_property": ["r²SCAN single point with band energies (12 atoms, 256 k-points, bands at 50 k-points): 17 s on 4 vCPUs (AMD EPYC).", "r²SCAN single point with band energies, 4 runs (12 atoms, 256 k-points): from 13 s (bands at 112 k-points) to 26 s (bands at 320 k-points) on 16 vCPUs (AMD EPYC), summing to 74 s.", "BoltzTraP2, band interpolation and Boltzmann transport, 3 runs (12 atoms, 9 bands): from 3 s (50 irreducible k-points) to 4 s (270 irreducible k-points) on 4 vCPUs (AMD EPYC), summing to 10 s.", "Together these used 22 vCPU-minutes."]}}